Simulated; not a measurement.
{"formula": "FrCuFeF6", "space_group": "P1", "property": "relaxed structure and formation energy", "method": {"name": "r²SCAN+U (U = 2.5 eV on Fe)", "program": "dft", "known_error": "On oxides and halides with a U in our tests, it missed measured formation enthalpies by 0.03 eV per atom and volumes by 1% on average."}, "notes": ["DFT took every step of the relaxation. No distortion of lower symmetry was looked for, except any that an order of spins or orbitals brings, so the crystal may be unstable against one.", "The values with spin–orbit coupling rest on a further run, with no atom moved and the spins started along c. All the others leave it out.", "The hull is built from a list of measured and predicted phases of these elements, in the same method. Most of those were relaxed by a learned potential and then loosely by DFT, which in a few left the potential's cell as it was.", "The energies of the metals with a U, and of O₂, F₂ and Cl₂, each have a shift that is fitted to measured formation enthalpies.", "In our tests on fluorides of Cr and Co, the method favoured the metal's higher valence by about 0.2 eV per metal atom, which bears on the energy above the hull.", "A label such as Fr1 counts that element's sites, in the structure's order.", "The crystal's structure is within 0.1 Å of space group C2/m.", "Nearly all the compounds of Fr from which the hull is built are copies of like elements' compounds, so a missing competing phase is likelier than usual.", "Francium has no stable isotope, so this crystal is radioactive.", "Its gap is called direct or indirect in the zone of the magnetic cell, which is twice as large as the crystal's primitive cell and folds its bands.", "r²SCAN+U can choose the wrong magnetic order, or give one to a crystal that really has none."], "caution": "Some of these results are doubtful; see the notes after them.", "values": {"formation_energy_eV_per_atom": -2.511, "energy_above_hull_meV_per_atom": 0, "band_gap_eV": 1.06, "gap_is_direct": true, "least_direct_gap_eV": 1.06, "density_g_per_cm3": 5.32, "volume_Å3_per_atom": 15.83, "magnetic_order": "antiferromagnetic", "kind_of_order_is_decided_in_this_method": true, "net_moment_μB_per_formula_unit": 0.0, "formation_energy_with_spin_orbit_eV_per_atom": -2.511, "band_gap_with_spin_orbit_eV": 1.05, "dimensions_of_bonding": 3, "is_polar": false, "nearest_neighbours_Å": {"Cu–F": 1.89, "Fe–F": 1.91, "Fr–F": 3.09}, "neighbours": {"Fr1 and Fr2": "15 F at 3.09 to 3.76 Å [3 more F at 3.90 to 4.01 Å]", "Cu1": "6 F at 1.89 to 2.18 Å [CuF₆ octahedron, uneven bonds]", "Cu2": "6 F (4 at 1.91 to 1.94 and 2 at 2.20 to 2.21 Å) [CuF₆ octahedron, uneven bonds, angles 87 to 94°]", "Fe1 and Fe2": "6 F at 1.91 to 2.00 Å [FeF₆ octahedron]", "F1 and F10": "2 Cu at 1.89 to 1.91 Å (138 to 141° apart) and 1 Fr at 3.25 to 3.28 Å", "F2, F5, F8 and F12": "1 Fe at 1.92 to 1.93 Å, 1 Cu at 1.93 to 1.99 Å (Fe–F–Cu 137 to 139°) and 1 Fr at 3.15 to 3.21 Å", "F3, F4, F9 and F11": "1 Fe at 1.91 to 1.92 Å, 1 Cu at 2.17 to 2.21 Å (Fe–F–Cu 134 to 135°) and 3 Fr (1 at 3.09 to 3.15 and 2 at 3.62 to 3.71 Å)", "F6 and F7": "2 Fe at 1.96 to 2.00 Å (144° apart) and 3 Fr at 3.42 to 3.64 Å"}, "shortest_distances_of_other_pairs_Å": {"Cu–Cu": 3.56, "Cu–Fe": 3.62, "Fe–Fe": 3.76}, "lowest_mixture_of_other_formulas": [{"formula": "FrFeF4", "space_group": "P4/nmm", "share_of_atoms": 0.667, "formation_energy_eV_per_atom": -2.814, "structure_is_by_analogy": true}, {"formula": "CuF2", "space_group": "P2_1/c", "share_of_atoms": 0.333, "formation_energy_eV_per_atom": -1.847, "structure_is_from": "the Materials Project"}], "energy_above_that_mixture_meV_per_atom": -20}, "structure": {"cell": {"a": 7.148, "b": 7.25, "c": 7.523, "alpha": 118.26, "beta": 90.28, "gamma": 119.28}, "sites": [["Fr", "1a", 0, 0, 0], ["Fr", "1a", 0.238, 0.4783, 0.7317], ["Cu", "1a", 0.1205, 0.7409, 0.3661], ["Cu", "1a", 0.6189, 0.7411, 0.3662], ["Fe", "1a", 0.6198, 0.2409, 0.8661], ["Fe", "1a", 0.6203, 0.2418, 0.3664], ["F", "1a", 0.3047, 0.6134, 0.3028], ["F", "1a", 0.3071, 0.0042, 0.3076], ["F", "1a", 0.3074, 0.9933, 0.702], ["F", "1a", 0.5469, 0.481, 0.0239], ["F", "1a", 0.5494, 0.4857, 0.4256], ["F", "1a", 0.5624, 0.1246, 0.0662], ["F", "1a", 0.6773, 0.3577, 0.6665], ["F", "1a", 0.6901, 0.9965, 0.3073], ["F", "1a", 0.6927, 0.0007, 0.7076], ["F", "1a", 0.9305, 0.8598, 0.4238], ["F", "1a", 0.9321, 0.4882, 0.0295], ["F", "1a", 0.9345, 0.478, 0.4271]], "relaxed_in": "r²SCAN+U (U = 2.5 eV on Fe)", "before_relaxation": {"source": "a guess, made by putting other elements into another crystal's structure, with its cell estimated from like compounds, by learned potentials and a fit to DFT's volumes", "space_group": "Imma", "cell": {"a": 7.2, "b": 7.521, "c": 10.616}, "sites": [["Fr", "4e", 0, 0.25, 0.611], ["Cu", "4c", 0.25, 0.25, 0.25], ["Fe", "4a", 0, 0, 0], ["F", "4e", 0, 0.25, 0.3122], ["F", "4e", 0, 0.25, 0.9394], ["F", "16j", 0.194, 0.0485, 0.1214]]}}, "notes_on_the_results": {"notes": ["The crystal's relaxation began in space group Imma with 18 atoms in the primitive cell, and didn't keep that symmetry.", "Through its 6 F, each Cu shares corners with 2 Cu (Cu–F–Cu 138 to 141°) and 4 Fe. Through its 6 F, each Fe shares corners with 4 Cu and 2 Fe (Fe–F–Fe 144°). That count leaves out Fr.", "The formation energy is relative to bcc Fr (a calculated form, as the solid has never been made), fcc Cu, Fe's fitted energy and F₂'s fitted energy.", "Another structure of this formula, one built by analogy with a form of CsCuFeF₆, in space group Imma, lies 2 meV per atom above the crystal, which counts as a tie, and has nearly the same volume.", "Occupations of the d shells' natural orbitals, out of 1 for each spin, with U = 2.5 eV on Fe: Fe1, majority 0.99 × 5 and minority 0.23, 0.18, 0.09, 0.08 × 2; Fe2, majority 0.99 × 5 and minority 0.21, 0.20, 0.09, 0.08 × 2.", "The crystal has moments on Cu, which has no U, and in our tests on such compounds the gap in r²SCAN+U was typically a third of HSE06's."]}, "run_times": {"relaxation_and_ground_state": ["r²SCAN+U single point, 8 runs (18 atoms): from 29 s (48 k-points, light settings) to 6.9 min (45 k-points, spin-polarised) on 4 vCPUs (Intel Xeon), summing to 12 min.", "r²SCAN+U single point, 14 runs (spin-polarised): from 35 s (36 atoms, 24 k-points, light settings) to 4.9 min (36 atoms, 75 k-points) on 16 vCPUs, summing to 18 min.", "r²SCAN+U relaxation, 2 runs (spin-polarised): 1.9 min (18 atoms, 72 k-points, 6 steps) and 34 min (36 atoms, 32 k-points, 19 steps) on 16 vCPUs (Intel Xeon).", "r²SCAN+U single point with band energies, 3 runs (36 atoms, spin-polarised): from 1.8 min (12 k-points, bands at 12 k-points) to 11 min (75 k-points, bands at 89 k-points) on 16 vCPUs, summing to 21 min.", "r²SCAN+U+SOC single point with band energies (36 atoms, 12 k-points, bands at 12 k-points): 14 min on 16 vCPUs (Intel Xeon).", "Together these used 24 vCPU-hours."]}}